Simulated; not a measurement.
{"defect": "a dangling bond on Ge, backed by three O", "passivant": "F", "place": "5.9 Å into the amorphous GeO₂ from interface 2, Ge(111) under GeO₂", "stack": "GeO₂ on Ge(111)", "series": ["one dangling bond's passivants (at H94, a dangling bond on Ge, backed by three O) in a stack of GeO₂ on Ge(111), by the passivant"], "model": "The clean cell has 187 atoms and is 12.0 × 10.6 Å in the plane. It repeats 16 Å of Ge and 12 Å of amorphous GeO₂, with no vacuum. In the plane the Ge has r²SCAN's lattice constant (a = 5.677 Å). The film is one small, fully bonded network of about 3.7 g/cm³, which stands in for the glass. The channel's atoms with one, two and three bonds to O number 7, 0 and 1 at interface 1, and 7, 0 and 1 at interface 2. The cell is one of 48 networks that were annealed by switching bonds under a model of springs, with four H atoms on chosen sorts of site. The learned potential PET-MAD relaxed the lowest, and r²SCAN chose among eight for a low energy, a clean gap, a small field in the channel and a usual density. The cell was aged until 47 anneals and pushes with PET-MAD proposed nothing that r²SCAN put 0.01 eV lower. r²SCAN then relaxed its atoms and its period. A real interface has many local structures, and this is only one.", "method": "Plane-wave PAW DFT in our DFT code, with waves that fade out about a cutoff of 510 eV and end at 561, the one k-point (¼, ¼, ¼) and 0.01 eV of Gaussian smearing. The meta-GGA r²SCAN and the screened hybrid HSE06 each relaxed all the atoms, at a fixed lattice. The learned potential PET-MAD, which knows no charge, relaxed 12 starts of the bare defect and 40 with the passivant, and proposed their forms. Rough neutral single points, and then the relaxed states' orbitals, suggested which charges could be stable with the Fermi level between about -1.6 and 1.8 eV on HSE06's scale below. No charge past ±4 was tried, nor past ±2 in a cell that differs from the clean one only by an O atom or an added H. r²SCAN relaxed the likeliest forms, and any that were built by rule, with the charge +1, 0 or −1 when bare and 0 with the passivant. In each charge that the passivated one held, it also relaxed any new form among the lowest two that another learned potential found from those forms and 32 or more distortions. For the passivated defect that search had two rounds, whose starts and forms are counted together, repeats included. The second had more and other distortions, and handed up to twice as many forms to r²SCAN. HSE06 relaxed the lowest of them, and further starts. Each charge's lowest state was then solved again with a free spin and a search for lower electronic states. A charge counts only if it stays at the defect, and its periodic images are removed by this study's own solution of Komsa and Pasquarello's model for layered dielectrics. The single points are only of the charges that HSE06 holds. So small a cell can't show a shallow level. A layer's band edges are calculated apart, in the same functional on a k-mesh, and lined up by the potential at its inner atoms. They are the bulk material's, and lack a thin layer's confinement, though a monolayer's are those of the lone sheet. A crystal's have r²SCAN's shift from spin–orbit coupling, which nothing else has, and a glass's lie in the tails of its bands. No energy has vibrations or temperature.", "known_errors": "Against 10 measured activation energies of H₂'s reaction with dangling bonds and of the H's loss, with zero-point terms, HSE06 was 0.35 eV off on average (16% of their size). That missed our marks, but beat predicting no change between like cases. The others' mean misses were: HISS 0.36 eV (17%), r²SCAN 0.39 eV (18%). At the Si and Ge of a channel, its barriers counted from H₂ in the gas were on average 0.33 eV too low (21%), and its energies to free an H atom 0.48 eV too high (18%). Some of the measured barriers count from H₂ dissolved in the oxide, which could move that first error by 0.1 eV (6%) either way. Those are all in Si, SiGe, SiC or SiO₂, and no other material's, passivant's or step's energy was checked. r²SCAN's anharmonic X–H stretches were on average 2.6% from 12 measured ones, some of them on free surfaces. That failed our check, as it did no better between like cases than predicting no change. Against 10 measured levels of dangling bonds at Si and SiC under SiO₂, HSE06 was 0.58 eV off on average (28% of the gap). That failed our check, as it did no better between like cases than predicting no change. On Si its +1/0 levels were on average 0.31 eV too low (28%), and its 0/−1 levels 0.13 eV too high (12%). On SiC those of a C adatom over a second-layer C, which may not be the measured centre, were 2.01 eV too high (62%). Against 46 measured levels of main-group defects in bulk crystals, placed in the middle of such stacks' channels, HSE06 gave a value for 43, and was 0.13 eV off on average (7% of the gap). That missed our marks, but beat predicting no change between like cases. Against 24 measured levels of transition metals placed likewise, HSE06 was 0.18 eV off on average (13% of the gap). That passed our check. Against 9 measured levels in insulators, which are less surely assigned, HSE06 gave a value for 7, and was 0.54 eV off on average (8% of the insulator's calculated gap), mostly too low. That missed our marks, but beat predicting no change between like cases. Against 36 measured valence offsets at insulators, HSE06 was 0.73 eV off on average (36% of their size), mostly too low. That missed our marks, but beat predicting no change between like cases. HSE06's isotropic hyperfine couplings were a median of 22% from 9 measured ones. That missed our marks, but beat predicting no change between like cases. This stack's HSE06 barrier for holes from Ge into amorphous GeO₂, as a mean over its interfaces, is 0.59 eV (15%) under the median of 3 laboratories' measurements, which span 0.9 eV. A 4×4 k-mesh moved r²SCAN's formation energies of seven defects by up to 0.03 eV (about 1%) in a stack on Si that is 12 Å wide, and a Si vacancy's by 0.18 eV (about 5%) in one of 11 Å. The search for forms had one round unless the method says two, and it can miss a lower one, above all in a glass. After one round, a harder search put some charge over 0.1 eV lower in r²SCAN in 18 of 70 random defects, by 0.55 eV on average (19% of those formation energies) and up to 1.3. After two, a third round did so in 8 of 50 others, by 0.47 eV on average (23% of those formation energies) and up to 1.0. A state with fewer than two unpaired electrons had our DFT code's light search for lower electronic states, and its standard one lowered none of 180 such states. In 139 defects, VASP's r²SCAN levels on the same structures differed by 0.02 eV on average (0.8% of the first layer's HSE06 gap). In 73 cases drawn at random, a wider search from another seed found a passivated form over 0.1 eV lower in r²SCAN for 21, by up to 3.44 eV (74% of its binding energy). In 69 cases, VASP's r²SCAN binding energy on the same structures differed by 0.03 eV on average (0.5%).", "notes": ["The stack was built round an H atom at this site, so a larger passivant may have less room than one that was there as the insulator grew.", "In each charge the search preferred forms in which the passivant stays as a cap on that atom. One with other bonds can be lower.", "The lone interstitial: In HSE06's charge −1 it brings the new bonds Ge1–O143, Ge111–F188 and Ge117–O173.", "Bare: The defect may have further levels in its own layer's wider gap, since a charge whose orbital lies in the bands of Ge can't be kept on it here.", "Bare: In charge +1 it lies 5.0 Å into the amorphous GeO₂ from interface 1, Ge(111) under GeO₂.", "With the passivant: No other charge was run, as no form had an orbital at the defect that could take one in that range. This cell can't show a shallow level.", "With the passivant: The defect may have further levels in its own layer's wider gap, since a charge whose orbital lies in the bands of Ge can't be kept on it here."], "conventions": "Edges, levels and orbitals count from each functional's own valence edge of Ge, where that layer comes nearest to the bare defect, though a lone interstitial inside that layer counts from the edge at its own place. A built-in field makes that edge vary with depth, which moves any energy that changes the charge. A binding energy is what it takes to remove the passivant, and a reaction energy is negative where passivation gives energy off. An energy at an edge or at mid-gap has the Fermi level there in Ge, and each defect in its lowest held charge. Atoms keep their numbers in the clean stack, added ones follow those, and z runs across the layers. Each near atom is at its periodic image nearest the defect, so a bond may cross the cell's edge. An IAO charge is an atom's charge in our DFT code's intrinsic atomic orbitals.", "band_edges_eV": {"HSE06": {"Ge": {"valence": 0.0, "conduction": 0.67}, "amorphous GeO₂": {"valence": -3.35, "conduction": 1.84}}, "HISS": {"Ge": {"valence": 0.0, "conduction": 0.93}, "amorphous GeO₂": {"valence": -3.85, "conduction": 2.43}}, "TASK": {"Ge": {"valence": 0.0, "conduction": 0.73}, "amorphous GeO₂": {"valence": -2.93, "conduction": 2.3}}, "r²SCAN": {"Ge": {"valence": 0.0, "conduction": 0.26}, "amorphous GeO₂": {"valence": -2.69, "conduction": 1.25}}, "G₀W₀ from HSE06, in the bulk crystal, on HSE06's scale, with no like correction to the defect's levels": {"known_error": "G₀W₀'s edges aren't shown to be better than the hybrids'.", "Ge": {"valence": -0.51, "conduction": 0.27}}}, "binding_energy_eV": {"against a free F atom": {"with both in charge 0": {"HSE06": 5.2, "HISS": 5.39, "r²SCAN": 5.31}, "at the valence edge": {"HSE06": 4.78, "HISS": 4.92, "r²SCAN": 5.18}, "at mid-gap": {"HSE06": 5.11, "HISS": 5.39, "r²SCAN": 5.31}, "at the conduction edge": {"HSE06": 5.04, "HISS": 5.26, "r²SCAN": 5.27}}, "against interstitial F, as found at one place 5.9 Å into the amorphous GeO₂": {"at the valence edge, where HSE06 gives that the charge −1": {"HSE06": 2.3, "r²SCAN": 2.13}, "at mid-gap, where HSE06 gives that the charge −1": {"HSE06": 2.3, "r²SCAN": 2.13}, "at the conduction edge, where HSE06 gives that the charge −1": {"HSE06": 1.9, "r²SCAN": 1.96}}}, "reaction_energy_at_mid-gap_eV": {"exchanging atoms with F₂ molecules": {"HSE06": -4.33, "HISS": -4.74, "r²SCAN": -4.46}, "from HF, giving off 1/2 H₂": {"HSE06": -1.43, "HISS": -1.7, "r²SCAN": -1.64}}, "effect on the gap of Ge": {"bare, it has a deep level in the gap; with the passivant, it is neutral across the gap": ["HSE06", "HISS", "r²SCAN"]}, "lowest_held_charges_as_the_Fermi_level_rises_through_that_gap": {"bare": {"HSE06": ["+1", "0", "−1"], "HISS": ["+1", "0", "−1"], "TASK": ["+1", "0", "−1"], "r²SCAN": ["+1", "0", "−1"]}, "passivated": {"HSE06": ["0"], "HISS": ["0"], "r²SCAN": ["0"]}}, "charge_transition_levels_eV": {"bare": {"+1/0": {"HSE06": 0.42, "HISS": 0.47, "TASK": 0.09, "r²SCAN": 0.13}, "0/−1": {"HSE06": 0.5, "HISS": 0.8, "TASK": 0.38, "r²SCAN": 0.22}}, "passivated": "No deep level was found."}, "agreement_of_the_functionals": {"spread_of_the_binding_energy_at_mid-gap": "0.28 eV, or 5% of HSE06's binding energy", "all_give_the_reaction_with_the_elements_one_sign": true, "all_give_one_effect_on_the_gap": true}, "bare_at_mid-gap_in_HSE06": [{"charge": "+1", "net_spin_moment_mu_B": 0, "atoms": [{"atom": "Ge93", "bonds_angstrom": {"O180": 1.71, "O146": 1.713, "O155": 1.755, "O135": 1.905}, "bond_angles_degrees": [85.6, 106.7, 114.5, 114.6, 115.7, 116.2], "iao_charge": 1.68, "iao_charge_in_the_clean_stack": 1.41}], "new_bonds_angstrom": {"Ge93–O135": 1.9}, "largest_move_of_a_host_atom_angstrom": {"within 5 Å": 1.17, "beyond": 0.91}, "included_correction_for_periodic_images_eV": 0.06}], "passivated_in_HSE06": [{"charge": "0", "net_spin_moment_mu_B": 0, "atoms": [{"atom": "F188", "bonds_angstrom": {"Ge93": 1.701}, "iao_charge": -0.51}, {"atom": "Ge93", "bonds_angstrom": {"F188": 1.701, "O155": 1.726, "O146": 1.729, "O180": 1.738}, "bond_angles_degrees": [106.3, 107.6, 108.2, 110.9, 111.4, 112.4], "iao_charge": 1.76, "iao_charge_in_the_clean_stack": 1.41}], "new_bonds_angstrom": {"Ge93–F188": 1.7}, "largest_move_of_a_host_atom_angstrom": {"within 5 Å": 0.19, "beyond": 0.03}, "included_correction_for_periodic_images_eV": 0.0, "near_atoms_angstrom": {"F188": [-0.15, -0.25, 0.8], "Ge93": [0.15, 0.25, -0.8], "O155": [-1.39, 0.53, -1.52], "O146": [0.98, -1.03, -1.61], "O180": [1.16, 1.67, -0.84], "O156": [0.59, 2.38, 1.81], "Ge111": [1.51, 2.83, 0.41], "Ge100": [0.42, -2.55, -2.22], "O177": [-0.9, -3.17, -1.27], "O162": [0.59, 0.08, 3.54], "Ge102": [-1.82, 0.7, -3.19], "Ge98": [1.13, 1.71, 3.31], "O153": [3.49, -0.63, 1.63], "O185": [-2.11, 0.72, 3.31], "O163": [-1.37, -1.95, 3.2], "Ge121": [-1.02, -0.45, 4.02], "O135": [-0.43, 0.75, -4.2], "O127": [2.79, -3.25, 0.81], "O147": [-0.31, -2.39, -3.79]}}], "run_times": ["r²SCAN relaxation in our DFT code, 9 runs (186 to 187 atoms): 116 to 808 s each on 16 vCPUs (AMD EPYC, AMD EPYC 9755, Intel Xeon).", "search of the defect's forms with the learned potential PET-MAD, 5 runs (186 to 188 atoms): 108 to 276 s each on 16 vCPUs (AMD EPYC, Intel Xeon).", "r²SCAN single point with a search for lower states in our DFT code, 4 runs (186 to 187 atoms): 158 to 537 s each on 16 vCPUs (AMD EPYC, Intel Xeon, Intel Xeon 6975P-C, Intel Xeon Platinum 8488C).", "r²SCAN rough single points on the proposed forms in our DFT code, 11 runs (186 to 188 atoms): 106 to 297 s each on 16 vCPUs (AMD EPYC, AMD EPYC 9755, Intel Xeon, Intel Xeon 6975P-C).", "HSE06 relaxation in our DFT code, 3 runs (186 to 187 atoms): 456 to 843 s each on 16 vCPUs (AMD EPYC, Intel Xeon).", "HSE06 single point with a search for lower states in our DFT code, 3 runs (187 to 188 atoms): 41 to 43 s each on one H100.", "HSE06 relaxation in our DFT code (186 atoms): 500 s on 32 vCPUs (AMD EPYC).", "HSE06 single point with a search for lower states in our DFT code, 3 runs (186 atoms): 700 to 1,778 s each on 32 vCPUs (AMD EPYC).", "HISS single point with a search for lower states in our DFT code, 3 runs (186 atoms): 756 to 3,481 s each on 32 vCPUs (AMD EPYC).", "HISS single point with a search for lower states in our DFT code (187 atoms): 71 s on one H200.", "TASK single point with a search for lower states in our DFT code, 4 runs (186 to 187 atoms): 157 to 562 s each on 16 vCPUs (AMD EPYC, Intel Xeon).", "r²SCAN relaxation in our DFT code, 20 runs (187 to 188 atoms): 11 to 44 s each on one H100.", "relaxations with a learned potential, and not DFT, 4 runs (187 to 188 atoms): 3 to 15 s each on one shared H100.", "r²SCAN single point with a search for lower states in our DFT code, 2 runs (187 to 188 atoms): 12 to 13 s each on one H100.", "HSE06 relaxation in our DFT code, 3 runs (187 to 188 atoms): 17 to 19 s each on one H100.", "HISS single point with a search for lower states in our DFT code (187 atoms): 56 s on one H100."]}